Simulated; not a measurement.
{"formula": "Fr2LiPS4", "space_group": "Fddd", "property": "refractive index and optical absorption", "method": {"name": "r²SCAN+rVV10 by independent particles, moved to HSE06's gap, without excitons, local fields, phonons or spin–orbit coupling", "program": "dft", "known_error": "In our tests on 54 crystals with direct gaps over 1.2 eV, it missed the refractive index measured below the gap by 3% on average, while Abbe numbers were about a quarter too high, and absorption near the edge was often only half the measured."}, "notes": ["The onsets share the error of HSE06's gap. In our tests on 150 semiconductors to which it gave 1 to 4 eV, HSE06 missed the measured gap by 0.3 eV on average, and was up to about 1 eV too narrow in ionic ones.", "The remaining notes are on the crystal's structure and ground state.", "Nearly all the compounds of Fr from which the hull is built are copies of like elements' compounds, so a missing competing phase is likelier than usual.", "The gap in r²SCAN+rVV10 is typically 20 to 30% too narrow, by our tests."], "structure": {"origin_choice": 2, "cell": {"a": 5.835, "b": 13.559, "c": 24.576}, "sites": [["Fr", "16g", 0.125, 0.125, 0.3006], ["Li", "8a", 0.125, 0.125, 0.125], ["P", "8b", 0.125, 0.125, 0.625], ["S", "32h", 0.0821, 0.2888, 0.8271]], "relaxed_in": "r²SCAN+rVV10", "starting_structure": "a guess, made by putting other elements into another crystal's structure, with its cell estimated from like compounds, by learned potentials and a fit to DFT's volumes"}, "values": {"refractive_index_at_long_wavelengths": 1.94, "electronic_permittivity": 3.75, "refractive_index_at_589_nm": 1.99, "refractive_index_at_589_nm_by_polarisation": {"along a": 2.01, "along b": 1.98, "along c": 1.98}, "birefringence_at_long_wavelengths": 0.028, "birefringence_at_589_nm": 0.031, "abbe_number": 26, "onset_of_direct_absorption_at_1_per_μm_eV": 4.21, "onset_above_band_gap_eV": 0.32, "onset_of_direct_absorption_at_10_per_μm_eV": 5.01, "direct_absorption_at_589_nm_per_μm": 0, "efficiency_of_an_ideal_solar_cell_0.5_μm_thick_by_direct_absorption_percent": 0.0}, "ground_state": {"method": "r²SCAN+rVV10", "program": "dft", "energy_above_hull_meV_per_atom": 0, "magnetic_order": "none"}, "notes_on_the_results": {"notes": ["Every transition is moved up by 0.78 eV, which makes the least direct gap 3.89 eV, as in HSE06. That is also its band gap.", "The transition across r²SCAN+rVV10's least direct gap, at Γ, is forbidden or nearly so: its Kane energy 2|p|²/m is under 0.01 eV. The first transition at that point whose mean Kane energy is 1 eV or more lies 1.02 eV higher.", "Direct absorption that is under 1 per μm, but can still matter in a thick piece, begins at the least direct gap of 3.89 eV.", "Some polarisation reaches 1 per μm at 4.20 eV, and at 4.29 eV all of them do, a spread of 0.09 eV. By axis, it is first reached at 4.29 eV along a, 4.20 eV along b and 4.20 eV along c.", "Up to 11 eV, the mean ε₂, smoothed by 0.1 eV, has peaks of 4.5 at 6.8 eV, 8.4 at 8.5 eV and 5.3 at 9.4 eV."]}, "run_times": {"this_property": ["HSE06 single point with band energies (16 atoms, 15 k-points, bands at 7 k-points): 30 s on 32 vCPUs (Intel Xeon).", "r²SCAN+rVV10 single point with independent-particle optics, 2 runs (16 atoms, 40 k-points): 2.4 min (1 k-point for the optics, 36 empty bands) and 21 min (85 empty bands, k·p interpolation between the k-points) on 4 vCPUs (Intel Xeon).", "Together these used 1.8 vCPU-hours."]}}